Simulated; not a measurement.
{"formula": "Th2S3", "space_group": "Pnma", "property": "an error bar on a formation energy", "method": {"name": "BEEF-vdW's ensemble, starting from the crystal as relaxed in r²SCAN", "program": "VASP 6.6.1", "settings": {"compare": "elements"}, "run_in": "BEEF-vdW", "as_run": ["Energies in BEEF-vdW, by VASP. Each spread is one standard deviation over its ensemble of functionals, with the structures and densities held.", "The crystal was relaxed again in BEEF-vdW, from its ground state's magnetic order, and its volume grew by 0.7%."], "by_quantity": ["formation energy: BEEF-vdW, with its ensemble's spread"], "in_general": "The crystal, its elements and competing phases are relaxed in BEEF-vdW, which has an ensemble of variants (Wellendorff et al., 2012). All variants are GGAs with the same dispersion, so their spread misses shared errors. Of our 124 nonmagnetic compounds, 65% had a measured enthalpy within one spread. BEEF-vdW's formation enthalpies averaged 0.18 eV per atom too shallow for insulators, 0.12 for carbides, nitrides and borides, and about right for intermetallics. VASP gives the energies, their parts, forces and stresses, and ASE makes the ensemble's members from the parts. Our own scripts step the structures to their minima, take differences between phases, and work out the members' spread and shares.", "caveats": ["The ground state's runs didn't search the filling of the open d or f shell, so a state of lower energy, perhaps with a gap, may have been missed."]}, "notes": ["Energies in BEEF-vdW, by VASP. Each spread is one standard deviation over its ensemble of functionals, with the structures and densities held.", "It wasn't set against any competing phase.", "All the ensemble's functionals are GGAs, so its spread leaves out what a U or exact exchange would do to d or f electrons with moments. Our 124 test compounds had no moments."], "structure": {"cell": {"a": 10.877, "b": 3.932, "c": 10.982}, "sites": [["Th", "4c", 0.0186, 0.25, 0.1836], ["Th", "4c", 0.1955, 0.25, 0.5142], ["S", "4c", 0.1243, 0.25, 0.9444], ["S", "4c", 0.2812, 0.25, 0.2021], ["S", "4c", 0.447, 0.25, 0.8763]], "relaxed_in": "r²SCAN", "starting_structure": "a calculated one from the Materials Project"}, "values": {"formation_energy_in_BEEF-vdW_in_eV_per_atom": -1.99, "spread_of_the_formation_energy_over_BEEF-vdW's_ensemble_in_eV_per_atom": 0.179}, "notes_on_the_results": {"notes": ["The crystal was relaxed again in BEEF-vdW, from its ground state's magnetic order, and its volume grew by 0.7%.", "Formation energy: −1.990 eV per atom, with a spread of 0.179, from fcc Th (space group Fm-3m) and orthorhombic S₈ (space group Fddd)."], "on_the_method": {"uncertainty_of_the_calculation": {"formation energy": "0.18 eV per atom"}}}, "run_times": {"this_calculation": ["VASP, BEEF-vdW single point, 3 runs (20 atoms): from 3.5 min (96 k-points) to 6.2 min (96 k-points, spin-polarised) on 32 vCPUs (Intel Xeon), summing to 15 min.", "The learned potential PET-OMat, finite-difference Hessian to precondition DFT's relaxation (20 atoms): 8 s on 4 vCPUs (Intel Xeon).", "VASP, BEEF-vdW relaxation (20 atoms, 40 k-points, spin-polarised, 3 steps): 8.3 min on 32 vCPUs (Intel Xeon).", "VASP, BEEF-vdW single point with its error ensemble, 2 runs: 2.8 min (32 atoms, 32 k-points) and 12 min (20 atoms, 96 k-points, spin-polarised) on 32 vCPUs (AMD EPYC).", "VASP, BEEF-vdW single point with its error ensemble (1 atom, 15×15×15 k-mesh): 16 s on 16 vCPUs (AMD EPYC).", "Together these used 20 vCPU-hours."]}}